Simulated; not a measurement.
{"material": "amorphous SiO₂/largely crystalline HfO₂ with an oxide layer of 75% La and 25% Ac", "family": "dipole layers between amorphous silica and largely crystalline hafnia", "design": {"dopant": "Ac", "codopant": "La", "share": 75}, "added_cations_1e14_per_cm2": {"Ac": 1.81, "La": 5.44}, "method": "Learned potentials made this structure. NEP89 quenched the two films, and PET-MAD relaxed them, and then, with every mass set to 25 u, melted the middle of the stack at 5000 K, held it at 3200 K for 4.5 ps, cooled it to 1400 K in 9 ps and then to 100 K, and relaxed it. r²SCAN at 500 eV (PAW, Γ point, dipole correction) then relaxed it for up to 12 steps, towards 0.12 eV/Å. Atoms tagged 0 stayed where the potentials put them, and those tagged 2 moved as one body. The undoped stacks' and crystalline oxides' values were calculated beforehand in the DFT code, with the same PAW files. A threshold shift is the vacuum step of a blank, which is the same stack with a layer of HfO₂, less this stack's.", "check_against_measurements": "This method missed its check: for six elements, differences between mean shifts were 0.32 V off, where 0.25 was allowed and predicting no change gives 0.44. That supports a large change's direction, and not its size. The other quantities are unchecked. No measured shift was compared for Ac.", "limits": "There is no silicon channel, gate metal or fixed charge, and the layer was put at the interface by hand. The potentials have no explicit long-range electrostatics. PET-MAD's energies favour large dipoles more than r²SCAN's do, so it probably exaggerates differences between layers. The slab's free faces can set its gap. The melt's height is fixed by an assumed volume for each oxide, which the added thickness mostly repeats.", "note": "This is one small glass. Its step scatters from glass to glass by 0.6 to 1.2 V, depending on the layer, so only the mean of many is a prediction. A state's shares are as the DFT code divides it among the atoms, and another division would give other shares.", "zero_of_the_shifts": "The blank only adds HfO₂ to HfO₂, which should shift nothing, yet its vacuum step lies 0.26 ± 0.05 V from that of the stack with no layer, for an unknown cause. So the zero of these shifts is unsure by about that much, and those from the blank were mostly more negative than the measured ones.", "threshold_shift_of_all_cells_V": {"mean": -0.598, "standard_error": 0.068, "cells": 128, "mean_from_the_stack_with_no_layer": -0.333}, "r2SCAN": {"vacuum_step_hafnia_less_silica_eV": -1.518, "slab_gap_eV": 3.778, "highest_filled_state_shares": {"O": 0.94, "Si": 0.01, "Hf": 0.02, "La": 0.03, "Ac": 0.01}, "lowest_empty_state_shares": {"O": 0.39, "Si": 0.0, "Hf": 0.61, "La": 0.0, "Ac": 0.0}, "threshold_shift_V": -0.159, "largest_force_left_eV_per_angstrom": 0.091, "dopants": {"Ac": {"effective_coordination_number": 6.31, "oxygen_bond_angstrom": 2.622, "share_of_its_oxygens_on_Si": 0.58, "share_of_its_oxygens_on_Hf": 0.33}, "La": {"effective_coordination_number": 5.36, "oxygen_bond_angstrom": 2.424, "share_of_its_oxygens_on_Si": 0.38, "share_of_its_oxygens_on_Hf": 0.58}}, "Si_O_Si_bridges": 42, "oxygens_on_one_Si": 12, "O_O_bonds": 0}, "structure_from_the_learned_potentials": {"cell_angstrom": [10.5, 10.5, 30.0], "elements": "O O O O Si O O Si Si Si O O Si O O O O Si Si O O O O O Si Si O Si O O O O O Si Si Si O Si Si Si Si O O O O O O Si O O O O O O O O O O Si Si Si O O Si O O Si O O O Si O O O Hf O O Hf O O O Hf O O Hf O Hf Hf O O O O Hf Hf Hf O O O Hf Hf O O O O O O O Hf Hf Hf Hf O O Hf Hf O O O O Hf O O Hf Hf O Hf O Hf O O O Hf O O O O O O Hf O O O O O O O O O La Ac La La Ac La La O O O O O O O O La", "tags": "01001011111001110110111010011010100000000111001001101010000100000110111021211212122221222112111221122222221111111222111112112112121212122222121111111111111111111111", "positions_angstrom": [[6.782, 2.084, 7.668], [6.88, 7.69, 10.472], [2.41, 1.189, 8.465], [6.141, 0.869, 5.428], [0.82, 6.188, 12.444], [6.708, 7.78, 6.697], [4.751, 8.833, 11.112], [1.117, 1.707, 12.343], [10.074, 5.007, 9.935], [5.752, 9.981, 15.932], [3.72, 4.384, 18.545], [4.824, 8.987, 5.549], [7.979, 6.825, 7.115], [1.918, 3.092, 12.502], [4.707, 6.416, 9.708], [0.746, 5.576, 10.949], [10.348, 5.186, 8.35], [2.385, 0.46, 9.91], [8.358, 7.353, 10.028], [9.706, 1.882, 8.071], [1.228, 1.119, 10.837], [5.526, 9.826, 17.54], [9.35, 8.271, 10.967], [5.014, 4.557, 7.865], [5.126, 10.46, 11.182], [10.426, 5.354, 6.735], [1.465, 5.712, 6.283], [9.071, 2.368, 11.239], [2.102, 9.401, 9.528], [2.702, 5.34, 8.561], [9.838, 3.482, 10.364], [10.083, 3.88, 6.178], [7.614, 2.691, 11.765], [9.359, 0.531, 8.905], [7.016, 2.098, 6.055], [4.957, 0.007, 6.156], [5.346, 5.989, 5.607], [6.513, 0.741, 8.525], [1.21, 9.049, 8.189], [5.143, 7.518, 6.216], [9.977, 2.309, 6.524], [8.709, 5.796, 10.337], [1.128, 7.861, 12.352], [10.006, 2.018, 12.589], [9.336, 6.486, 6.239], [7.905, 10.429, 8.544], [3.621, 0.562, 10.932], [2.366, 6.455, 7.434], [0.948, 1.643, 6.189], [4.457, 9.175, 15.268], [6.032, 0.726, 10.07], [7.331, 5.355, 7.304], [9.803, 6.553, 13.033], [8.602, 1.874, 5.715], [4.315, 3.903, 10.4], [1.222, 7.476, 7.979], [6.362, 3.542, 5.655], [3.753, 7.246, 7.08], [2.174, 0.802, 6.869], [5.359, 7.298, 10.9], [5.979, 4.816, 6.585], [10.334, 9.829, 8.464], [5.356, 10.391, 7.754], [4.13, 4.898, 9.182], [1.809, 9.721, 6.841], [9.428, 9.174, 13.579], [2.386, 3.922, 13.83], [3.577, 0.885, 6.049], [9.158, 0.957, 10.441], [1.845, 3.221, 15.193], [9.921, 8.146, 12.485], [8.545, 7.534, 8.434], [7.583, 5.626, 22.745], [9.274, 4.287, 20.526], [2.331, 6.745, 23.042], [2.274, 7.284, 20.736], [7.219, 9.464, 15.462], [9.333, 1.493, 23.043], [9.06, 9.382, 20.162], [7.58, 8.152, 22.553], [5.882, 4.146, 20.312], [4.081, 4.161, 24.142], [4.073, 2.904, 22.559], [5.831, 8.117, 24.505], [2.33, 1.496, 23.043], [7.93, 4.005, 18.459], [5.833, 6.743, 23.037], [4.08, 9.41, 24.14], [2.334, 5.311, 24.572], [9.377, 1.737, 20.852], [5.832, 6.914, 20.908], [0.578, 8.151, 22.556], [7.584, 8.014, 20.465], [2.323, 0.83, 19.059], [4.04, 3.28, 20.406], [5.834, 5.309, 24.565], [0.579, 2.902, 22.561], [7.133, 3.59, 14.348], [5.678, 0.464, 19.237], [5.832, 1.494, 23.042], [9.332, 2.866, 24.513], [2.329, 8.118, 24.511], [5.831, 0.058, 24.568], [2.332, 0.06, 24.569], [4.081, 0.379, 22.75], [7.581, 2.901, 22.558], [2.32, 6.479, 17.02], [9.329, 5.546, 18.782], [7.623, 2.982, 20.321], [0.563, 3.282, 20.422], [4.239, 8.194, 20.477], [5.627, 1.084, 15.575], [5.953, 4.136, 16.695], [0.581, 9.407, 24.14], [7.582, 9.406, 24.138], [9.332, 0.056, 24.57], [1.439, 9.04, 15.318], [2.489, 0.808, 17.058], [4.045, 7.146, 18.83], [9.512, 0.49, 19.051], [7.778, 6.991, 18.765], [7.582, 0.377, 22.751], [2.252, 5.792, 18.84], [7.906, 3.917, 16.158], [9.33, 8.115, 24.508], [0.392, 8.208, 20.408], [2.316, 4.392, 20.666], [7.583, 4.16, 24.138], [5.815, 1.695, 20.921], [9.33, 5.309, 24.567], [0.522, 1.904, 18.81], [0.582, 4.158, 24.144], [2.345, 1.834, 20.842], [5.83, 2.869, 24.51], [0.955, 9.9, 19.483], [0.582, 0.375, 22.75], [0.583, 5.624, 22.751], [2.33, 2.868, 24.515], [9.333, 6.743, 23.038], [4.073, 8.154, 22.556], [7.561, 1.274, 18.972], [4.08, 5.628, 22.75], [9.732, 10.189, 17.219], [9.33, 6.919, 20.927], [1.592, 0.683, 13.494], [4.21, 1.881, 18.849], [8.94, 5.634, 16.652], [3.671, 9.872, 19.524], [5.664, 4.194, 12.327], [9.385, 8.221, 15.922], [5.822, 5.567, 18.472], [2.879, 9.279, 13.514], [7.537, 1.209, 13.914], [4.126, 2.858, 16.329], [0.597, 1.226, 15.778], [0.613, 4.548, 18.727], [3.989, 3.908, 14.001], [0.321, 7.134, 18.745], [6.05, 9.367, 20.359], [8.962, 2.252, 15.887], [5.319, 6.451, 12.26], [5.588, 0.316, 12.662], [1.793, 5.445, 13.477], [2.958, 8.615, 17.046]]}, "structure_after_r2SCAN": {"cell_angstrom": [10.5, 10.5, 30.0], "elements": "O O O O Si O O Si Si Si O O Si O O O O Si Si O O O O O Si Si O Si O O O O O Si Si Si O Si Si Si Si O O O O O O Si O O O O O O O O O O Si Si Si O O Si O O Si O O O Si O O O Hf O O Hf O O O Hf O O Hf O Hf Hf O O O O Hf Hf Hf O O O Hf Hf O O O O O O O Hf Hf Hf Hf O O Hf Hf O O O O Hf O O Hf Hf O Hf O Hf O O O Hf O O O O O O Hf O O O O O O O O O La Ac La La Ac La La O O O O O O O O La", "tags": "01001011111001110110111010011010100000000111001001101010000100000110111021211212122221222112111221122222221111111222111112112112121212122222121111111111111111111111", "positions_angstrom": [[6.782, 2.084, 7.668], [6.885, 7.746, 10.473], [2.41, 1.189, 8.465], [6.141, 0.869, 5.428], [0.812, 6.264, 12.399], [6.708, 7.78, 6.697], [4.691, 8.817, 10.96], [1.118, 1.759, 12.247], [10.043, 5.02, 9.925], [5.77, 9.785, 15.71], [3.649, 4.192, 18.239], [4.824, 8.987, 5.549], [7.979, 6.825, 7.115], [1.878, 3.166, 12.362], [4.752, 6.402, 9.662], [0.698, 5.608, 10.933], [10.348, 5.186, 8.35], [2.362, 0.457, 9.89], [8.355, 7.376, 10.021], [9.706, 1.882, 8.071], [1.194, 1.149, 10.752], [5.56, 9.539, 17.31], [9.377, 8.32, 10.882], [5.014, 4.557, 7.865], [5.089, 10.424, 11.108], [10.426, 5.354, 6.735], [1.465, 5.712, 6.283], [9.06, 2.375, 11.195], [2.097, 9.395, 9.527], [2.702, 5.34, 8.561], [9.821, 3.489, 10.324], [10.083, 3.88, 6.178], [7.583, 2.665, 11.656], [9.359, 0.531, 8.905], [7.016, 2.098, 6.055], [4.957, 0.007, 6.156], [5.346, 5.989, 5.607], [6.513, 0.741, 8.525], [1.21, 9.049, 8.189], [5.143, 7.518, 6.216], [9.977, 2.309, 6.524], [8.679, 5.813, 10.339], [1.165, 7.911, 12.19], [10.01, 2.044, 12.54], [9.336, 6.486, 6.239], [7.905, 10.429, 8.544], [3.593, 0.557, 10.912], [2.366, 6.455, 7.434], [0.948, 1.643, 6.189], [4.484, 8.988, 15.026], [6.017, 0.731, 10.06], [7.331, 5.355, 7.304], [9.83, 6.726, 13.035], [8.602, 1.874, 5.715], [4.301, 3.901, 10.392], [1.222, 7.476, 7.979], [6.362, 3.542, 5.655], [3.753, 7.246, 7.08], [2.174, 0.802, 6.869], [5.365, 7.304, 10.853], [5.979, 4.816, 6.585], [10.334, 9.829, 8.464], [5.356, 10.391, 7.754], [4.13, 4.898, 9.182], [1.809, 9.721, 6.841], [9.514, 9.377, 13.414], [2.338, 3.942, 13.726], [3.577, 0.885, 6.049], [9.159, 0.94, 10.44], [1.785, 3.162, 15.034], [9.994, 8.287, 12.379], [8.545, 7.534, 8.434], [7.515, 5.453, 22.418], [9.215, 4.109, 20.257], [2.263, 6.572, 22.714], [2.201, 7.114, 20.429], [7.22, 9.275, 15.199], [9.265, 1.321, 22.715], [8.993, 9.21, 19.836], [7.513, 7.979, 22.225], [5.816, 3.964, 20.016], [4.013, 3.989, 23.814], [4.005, 2.732, 22.231], [5.764, 7.945, 24.177], [2.263, 1.324, 22.716], [7.872, 3.852, 18.206], [5.765, 6.571, 22.709], [4.012, 9.238, 23.812], [2.266, 5.138, 24.244], [9.322, 1.563, 20.54], [5.769, 6.744, 20.58], [0.51, 7.979, 22.228], [7.512, 7.869, 20.14], [2.267, 0.648, 18.752], [3.976, 3.103, 20.086], [5.766, 5.137, 24.238], [0.511, 2.73, 22.233], [7.124, 3.512, 14.161], [5.623, 0.28, 18.928], [5.764, 1.321, 22.714], [9.264, 2.694, 24.186], [2.261, 7.946, 24.184], [5.763, -0.115, 24.241], [2.264, -0.113, 24.242], [4.013, 0.206, 22.422], [7.513, 2.729, 22.23], [2.243, 6.282, 16.701], [9.268, 5.4, 18.539], [7.558, 2.803, 20.01], [0.503, 3.105, 20.105], [4.17, 8.02, 20.156], [5.636, 0.902, 15.442], [5.907, 3.968, 16.467], [0.513, 9.234, 23.813], [7.514, 9.234, 23.811], [9.264, -0.116, 24.242], [1.472, 8.93, 15.039], [2.464, 0.614, 16.77], [3.965, 6.957, 18.524], [9.458, 0.324, 18.733], [7.706, 6.851, 18.446], [7.514, 0.204, 22.424], [2.189, 5.616, 18.503], [7.885, 3.753, 15.962], [9.263, 7.942, 24.18], [0.324, 8.044, 20.083], [2.253, 4.212, 20.365], [7.515, 3.987, 23.81], [5.753, 1.514, 20.61], [9.263, 5.136, 24.24], [0.474, 1.737, 18.487], [0.514, 3.986, 23.817], [2.286, 1.657, 20.532], [5.763, 2.697, 24.182], [0.892, 9.745, 19.216], [0.514, 0.203, 22.423], [0.516, 5.451, 22.424], [2.262, 2.696, 24.187], [9.266, 6.57, 22.711], [4.005, 7.981, 22.228], [7.5, 1.104, 18.667], [4.013, 5.455, 22.423], [9.707, 10.017, 16.945], [9.256, 6.74, 20.593], [1.67, 0.713, 13.335], [4.157, 1.69, 18.548], [8.92, 5.464, 16.413], [3.607, 9.682, 19.196], [5.704, 4.208, 12.296], [9.387, 7.994, 15.675], [5.761, 5.416, 18.19], [2.991, 9.298, 13.272], [7.555, 1.024, 13.749], [4.074, 2.696, 16.091], [0.551, 1.04, 15.512], [0.533, 4.39, 18.45], [3.944, 3.916, 13.883], [0.251, 6.988, 18.417], [5.972, 9.206, 20.082], [8.922, 2.091, 15.691], [5.311, 6.499, 12.227], [5.497, 0.175, 12.619], [1.75, 5.484, 13.431], [2.932, 8.434, 16.732]]}, "run_times": ["melt and quench of 2 cells with the learned potential PET-MAD, 64 runs (164 atoms): 1,995 to 6,386 s each on 4 vCPUs (AMD EPYC, Intel Xeon).", "r²SCAN relaxation, 128 runs (164 atoms): 280 to 3,078 s each on 16 vCPUs (AMD EPYC, Intel Xeon).", "HSE06 single point, 4 runs (164 atoms): 790 to 1,304 s each on 16 vCPUs (AMD EPYC, Intel Xeon)."]}